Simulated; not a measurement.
{"formula": "Tl2Ag3(PO4)3", "space_group": "C2/c", "property": "refractive index and optical absorption", "method": {"name": "r²SCAN by independent particles, moved to HSE06's gap, without excitons, local fields, phonons or spin–orbit coupling", "program": "dft", "known_error": "In our tests on 54 crystals with direct gaps over 1.2 eV, it missed the refractive index measured below the gap by 3% on average, while Abbe numbers were about a quarter too high, and absorption near the edge was often only half the measured."}, "notes": ["The onsets share the error of HSE06's gap. In our tests on 80 compounds of Cu or Ag, HSE06 missed the measured gap by 0.35 eV on average, and was usually too narrow.", "The remaining notes are on the crystal's structure and ground state.", "r²SCAN puts Cu's and Ag's filled d levels too high, so such a compound's gap is typically 0.8 to 1.5 eV too narrow, and can close."], "caution": "Some of these results are doubtful; see the notes after them.", "values": {"refractive_index_at_long_wavelengths": 1.9, "electronic_permittivity": 3.59, "refractive_index_at_589_nm": 1.95, "refractive_index_at_589_nm_by_polarisation": {"perpendicular to the ab plane": 1.93, "along b": 1.93, "along a": 1.98}, "birefringence_at_long_wavelengths": 0.041, "birefringence_at_589_nm": 0.051, "abbe_number": null, "onset_of_direct_absorption_at_1_per_μm_eV": 3.02, "onset_above_band_gap_eV": 0.94, "onset_of_direct_absorption_at_10_per_μm_eV": 5.05, "direct_absorption_at_589_nm_per_μm": 0, "efficiency_of_an_ideal_solar_cell_0.5_μm_thick_by_direct_absorption_percent": 6.3}, "structure": {"cell": {"a": 12.88, "b": 13.044, "c": 6.727, "beta": 114.53}, "sites": [["Tl", "8f", 0.2291, 0.3463, 0.1616], ["Ag", "4a", 0, 0, 0], ["Ag", "4e", 0, 0.2097, 0.25], ["Ag", "4e", 0, 0.5089, 0.25], ["P", "4e", 0, 0.7746, 0.25], ["P", "8f", 0.2327, 0.398, 0.6327], ["O", "8f", 0.0504, 0.2934, 0.9551], ["O", "8f", 0.0864, 0.1508, 0.719], ["O", "8f", 0.1492, 0.071, 0.3432], ["O", "8f", 0.1673, 0.3361, 0.4201], ["O", "8f", 0.1586, 0.4948, 0.624], ["O", "8f", 0.2637, 0.17, 0.1749]], "relaxed_in": "r²SCAN", "starting_structure": "a measured one from the Crystallography Open Database"}, "ground_state": {"method": "r²SCAN", "program": "dft", "energy_above_hull_meV_per_atom": 1, "magnetic_order": "none"}, "notes_on_the_results": {"notes": ["Every transition is moved up by 1.28 eV, which makes the least direct gap 2.10 eV, as in HSE06. That is also its band gap, to within 0.02 eV.", "The transition across r²SCAN's least direct gap, at Γ, is forbidden or nearly so: its Kane energy 2|p|²/m is under 0.01 eV. The first transition at that point whose mean Kane energy is 1 eV or more lies 2.87 eV higher.", "Direct absorption that is under 1 per μm, but can still matter in a thick piece, begins at the least direct gap of 2.10 eV.", "Some polarisation reaches 1 per μm at 2.94 eV, and at 3.17 eV all of them do, a spread of 0.23 eV. The first polarisation lies along b and the last at 6° from c, 90° apart.", "Up to 9 eV, the mean ε₂, smoothed by 0.1 eV, has peaks of 2.6 at 6.1 eV and 2.1 at 8.6 eV.", "The mean index rises by 0.0429 from 656 to 486 nm, for an Abbe number of 22.1, which doesn't count, since the crystal absorbs at or near those wavelengths.", "Sunlight (AM1.5G) offers 12.9 mA/cm² above the band gap of 2.08 eV, of which a film 500 nm thick on a mirror, with no reflection at its front, absorbs 3.9. With only the radiative loss of a perfect absorber with that gap, a film's efficiency would be 6.3%. That is as uncertain as the absorption near the edge.", "The shift exceeds the gap that it corrects, so the strength of the absorption near the edge is uncertain. If p, d or f levels of Tl form a band edge, spin–orbit coupling mixes them, which can brighten a weak or forbidden transition, though not one that parity forbids, and can shrink the spread between polarisations.", "Spin–orbit coupling, which is left out, narrows the least direct gap by 0.05 eV, and may move the onsets by as much."]}, "run_times": {"this_property": ["HSE06 single point with band energies (40 atoms, 36 k-points, bands at 6 k-points): 66 s on 32 vCPUs (Intel Xeon).", "r²SCAN single point with independent-particle optics (40 atoms, 75 k-points, 283 bands, k·p interpolation between the k-points): 47 s on 16 vCPUs (AMD EPYC).", "r²SCAN single point with independent-particle optics (40 atoms, 75 k-points, 1 k-point for the optics, 51 empty bands): 37 s on 16 vCPUs (AMD EPYC).", "Together these used 58 vCPU-minutes."]}}